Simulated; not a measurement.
{"step": "AlI* + H* → Al* + HI*", "face": "Mo(111)", "about": "Part of a network of reactions for the thermal atomic layer deposition of Mo on itself. The slab was cut from the crystal at rev-vdW-DF2's lattice (a = 3.149 Å), and is 9.7 Å thick, with its lowest 50% of atoms held. In rev-vdW-DF2 its surface energy is 8% above that of the lowest face that was tried, (110). In rev-vdW-DF2's tests of this slab with Cl, CO and an adatom, a finer k-mesh than the energies' moved an energy of adsorption by up to 0.03 eV (1.5%), a wider cell (where the site was the same) by 0.010 eV (0.6%), and more held layers by 0.06 eV (3.7%), where the percentages are of those energies' mean size.", "method": "Plane-wave PAW DFT in our DFT code. rev-vdW-DF2 made the structures and vibrations, from starts that learned potentials proposed, and r²SCAN+rVV10, optB88-vdW and RPBE are single points on those structures. optB88-vdW is close kin to rev-vdW-DF2, so their agreement shows little, and RPBE has no dispersion, so it binds large fragments too weakly. A star marks what is adsorbed. Each fragment is alone in its cell on a clean face, where a film that grows is crowded and rough. Energies are electronic, with no zero-point energy unless they say so. The slab is Mo84, with its lowest 42 atoms held, in a cell of 1.20 nm² by 27.5 Å, with a dipole correction. Its k-mesh is 2×2 shifted for structures and 3×3 shifted for energies, which are extrapolated from a Gaussian smearing of 0.2 eV. Each energy had a search for lower electronic states. rev-vdW-DF2's also tested for a magnet, and the other methods have spin only where it found one. Wavenumbers are with the slab held still, so by the reduced mass the stretch of a bond to one of its atoms is too low, by up to about half where that atom is much the lighter. Reactants and products are each at their lowest found, and apart, from runs that aren't among those timed here. Atoms count as bonded within 1.22 times the sum of their covalent radii plus 0.1 Å, and hollows of different stacking aren't told apart.", "search": "The learned potential PET-MAD began 36 scans and 80 guesses with the bonds half made, and refined the lowest. Another learned potential climbed from 32 copies of the lowest tops. DFT tried 1 of the lowest paths, and a lower one may exist. Moves between sites and conformers are taken to be faster than the step. One calculator jumped between all these structures, which is the likely cause of any warning on its trajectory's energy.", "known_errors": ["Against 15 barriers of small molecules on Ru, Rh, Ir and NiAl, derived from measurements (three are those of functionals that match molecular beams, one of them RPBE), the mean absolute error was 0.41 eV (46% of the mean size) in rev-vdW-DF2, 0.50 (55%) in r²SCAN+rVV10, 0.35 (39%) in optB88-vdW and 0.16 (18%) in RPBE. On average rev-vdW-DF2 put the 7 from the gas 0.56 eV (77%) too low, the 5 splittings on the surface 0.29 eV (31%) too low and the 3 recombinations 0.28 eV (22%) too high. In rev-vdW-DF2, 29 differences between them of over 0.2 eV (0.87 on average) were 58% off, and 86% had the right sign. So rev-vdW-DF2 missed our pass mark (0.2 eV and 25%, with differences under 50% off and 85% right in sign). RPBE met it. Trends between faces are barely tested. No measured case had a halogen, a precursor or a large ligand, or was on Mo or a silicide.", "In all 26 whole reactions that were checked against tabulated enthalpies (of metal halides, carbonyls and RuO₄), all four methods put the way from the gaseous precursor to the film too far uphill, by a mean 1.6 to 1.9 eV a molecule (47% to 57% of the mean size). Their spread doesn't show this error, and how it's shared among the steps is unknown.", "A random 162 steps were searched again on PET-MAD alone, about three times as hard and from another seed. In rev-vdW-DF2 its top was over 0.1 eV lower (about 14% of a typical barrier) in 24, and that much higher in 11. Only 10 of the lower ones were converged saddles that lead to the products, and those were at most 0.5 eV lower.", "As a test of the program alone, VASP made r²SCAN+rVV10 single points on the same structures for 1099 steps of smaller fragments without spin. Its barriers differed from our DFT code's by a mean 0.004 eV (0.6% of their mean size), and by at most 0.03."], "outcome": "On the lowest proposed path DFT couldn't converge this step's saddle, so the barrier is only an estimate, which may be too high or too low. The top is no stationary point: DFT relaxed it with its reacting coordinates held where PET-MAD's path was highest, and with springs on any other bond within the adsorbate that was about to part. ", "reaction_energy_eV": {"rev-vdW-DF2": 1.73, "r²SCAN+rVV10": 1.85, "optB88-vdW": 1.8, "RPBE": 1.9, "range": "0.17 eV, 9% of their mean size (0.12 eV without RPBE)", "signs": "agree"}, "in_rev-vdW-DF2": {"apart": {"AlI*": "Al to 7 Mo; I to 1 Mo", "H*": "H to 2 Mo", "Al*": "Al to 7 Mo", "HI*": "I to 3 Mo"}, "at_the_top": {"bonds_to_the_slab_Å": {"Al1–Mo(s)": [2.65, 2.72, 2.77, 2.86, 2.94, 3.08, 3.13], "I2–Mo(s)": [2.82, 2.92, 2.94, 3.4]}, "bader_charge_e": 0.01, "bader_charges_e": {"Al1": 0.42, "I2": -0.21, "H3": -0.2}, "work_function_eV": {"clean": 4.27, "with_it": 4.47}, "d_band_centre_of_the_bonded_atoms_when_clean_eV": -0.17, "largest_move_of_a_slab_atom_Å": 0.19, "wavenumbers_cm-1": "436i 43 81 105 180 205 253 350 408", "structure_Å": "Al1 0.00 0.00 1.02; I2 -0.28 -3.52 1.77; H3 0.81 -2.23 3.16; Mo(s) 0.00 0.11 -1.63; Mo(s) -2.50 0.62 -0.67; Mo(s) 0.86 -2.27 -0.64; Mo(s) 1.67 2.03 -0.68; Mo(s) -0.83 2.56 0.04; Mo(s) 2.57 -0.36 0.05; Mo(s) -1.75 -1.84 0.05; Mo(s) -0.84 -4.26 -1.51; Mo(s) 1.70 -4.77 0.03"}}, "run_times": ["a search for a fragment's poses with the learned potential PET-MAD (86 atoms): 99 s on 16 vCPUs (AMD EPYC).", "a search for a step's saddles with the learned potential PET-MAD (87 atoms): 1,596 s on 16 vCPUs (Intel Xeon).", "rev-vdW-DF2 search for a saddle and its ends in our DFT code, with the learned potential PET-MAD choosing the steps (87 atoms): 1,451 s on 16 vCPUs (AMD EPYC).", "rev-vdW-DF2 relaxation of a slab in our DFT code (84 atoms): 71 s on 16 vCPUs (Intel Xeon).", "rev-vdW-DF2 single point on a slab in our DFT code, with a search for lower electronic states, 3 runs (84 to 87 atoms): 73 to 1,423 s each on 16 vCPUs (AMD EPYC, Intel Xeon).", "r²SCAN+rVV10 single point on a slab in our DFT code, with a search for lower electronic states, 2 runs (84 to 87 atoms): 220 to 301 s each on 16 vCPUs (AMD EPYC).", "optB88-vdW single point on a slab in our DFT code, with a search for lower electronic states, 2 runs (84 to 87 atoms): 70 to 101 s each on 16 vCPUs (AMD EPYC).", "RPBE single point on a slab in our DFT code, with a search for lower electronic states, 2 runs (84 to 87 atoms): 71 to 80 s each on 16 vCPUs (AMD EPYC).", "searches for saddles and their ends with a learned potential, and not DFT (87 atoms): 7 s on one shared H100.", "rev-vdW-DF2 force constants of an adsorbate by finite differences in our DFT code (87 atoms): 345 s on 16 vCPUs (AMD EPYC)."]}